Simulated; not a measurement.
{"formula": "La3Ag3Ga2", "space_group": "Cmcm", "property": "orbital make-up of the electronic states", "method": {"name": "r²SCAN, with Löwdin's projections of the states", "program": "our DFT code", "known_error": "In our tests on 61 crystals, our DFT code and VASP agreed within 0.05 eV on a centre and 1 point on a share nine times in ten, but another choice of orbitals often changes a share by 10 to 60% of itself, and typically moves a centre by 0.1 eV, or by 0.3 for an early metal's d and 0.7 for a metal's p."}, "notes": ["Our DFT code projects the states on free atoms' orbitals, made orthogonal by Löwdin's method, and our own script averages over energy, so counts and shares are approximate.", "A shell's centre is the mean energy of the middle 80% of its filled states, over all its element's atoms, and its marks are the means around their 10% and 90% points. Its count includes its share of the bonds, so a formally empty shell has one too.", "Energies are from the Fermi level, and states are counted down to −12 eV, or −17 for La 5d, Ga 4s and Ga 4p. A shell may have gaps between its marks, so its centre is a mean and needn't be a level. Weight in a distant band can pull a mark far out, and the centre too.", "Densities of states are of both spins, and are converged to about 5%, except beside narrow peaks and in dips. Those at the Fermi level are averaged over about 0.1 eV, so beside a steep edge they take in its tail.", "The rest of the states lies in shells that aren't named, such as most elements' outer s, or in no orbital, as between the atoms. Most metals' empty p shells aren't projected on, so their neighbours' counts and shares take in part of that weight.", "The d shell of La is wide enough to take in part of the neighbours' states, so its weight in the filled states and at the Fermi level can be too high.", "The f shell of La is empty in the free atom, so its count is mixed in from other states, and its weight in the filled states and at the Fermi level depends much on the projection."], "values": {"filled_shells": {"La 5d": {"electrons_per_atom": 2.1, "centre_eV": -1.81, "lower_mark_eV": -5.7, "upper_mark_eV": -0.2}, "La 4f": {"electrons_per_atom": 0.1, "centre_eV": -1.4, "lower_mark_eV": -5.2, "upper_mark_eV": -0.1}, "Ag 4d": {"electrons_per_atom": 9.7, "centre_eV": -5.12, "lower_mark_eV": -5.6, "upper_mark_eV": -4.5}, "Ga 4s": {"electrons_per_atom": 1.3, "centre_eV": -6.19, "lower_mark_eV": -7.3, "upper_mark_eV": -2.4}, "Ga 4p": {"electrons_per_atom": 2.4, "centre_eV": -1.73, "lower_mark_eV": -4.8, "upper_mark_eV": -0.2}}, "states_at_the_fermi_level_per_eV_per_atom": 0.99, "mean_states_per_eV_per_atom_in_ranges_from_the_fermi_level": {"−1.5 to 0 eV": 0.68, "−0.3 to 0 eV": 0.88, "0 to 0.3 eV": 0.68, "0 to 1.5 eV": 0.8}, "shares_at_the_fermi_level_percent": {"La 5d": 47, "Ga 4p": 31, "La 4f": 6, "Ag 4d": 4, "Ga 4s": 1, "the rest": 11}, "states_at_the_fermi_level_per_eV_per_atom_of_its_element": {"La 5d": 1.23, "La 4f": 0.15, "Ag 4d": 0.094, "Ga 4s": 0.045, "Ga 4p": 1.24}}, "structure": {"cell": {"a": 4.649, "b": 11.068, "c": 15.693}, "sites": [["La", "4c", 0, 0.1061, 0.25], ["La", "8f", 0, 0.3981, 0.0977], ["Ag", "4c", 0, 0.8172, 0.25], ["Ag", "8f", 0, 0.114, 0.0429], ["Ga", "8f", 0, 0.3047, 0.6042]], "relaxed_in": "r²SCAN", "starting_structure": "a calculated one from the Alexandria database"}, "ground_state": {"method": "r²SCAN", "program": "our DFT code", "energy_above_hull_meV_per_atom": 58, "magnetic_order": "none"}, "notes_on_the_results": {"notes": ["Within 1.5 eV of the Fermi level the density of states, per eV and atom and averaged over about 0.1 eV, is highest (1.05) at +0.85 eV. Within 1.5 eV of the Fermi level it is lowest (0.30) at the lower end of that range."]}, "run_times": {"this_property": ["Our DFT code, r²SCAN single point with density of states (16 atoms, 192 k-points, 1,125-point k-mesh for the density of states): 69 s on 16 vCPUs (AMD EPYC)."]}}